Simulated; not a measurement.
{"formula": "RbCu2F4", "space_group": "C2/c", "property": "altermagnetism and spin splitting", "method": {"name": "r²SCAN+U (U = 3 eV on Cu)", "program": "dft", "known_error": "Its classing of a given order agreed with a second analysis for all 137 antiferromagnets in our tests, so it is as sure as the calculated order and structure."}, "notes": ["These values belong to the calculated collinear order, which may well not be the real one, and another order would have others.", "The remaining notes are on the crystal's structure and ground state.", "In our tests on five chlorides and bromides, the gap in r²SCAN with a U was up to 1.5 eV too narrow. We have tested no fluoride, whose gap may be several eV too narrow.", "r²SCAN+U can choose the wrong magnetic order, or give one to a crystal that really has none.", "With a U, an order of the d orbitals can distort a crystal far more than it really does."], "caution": "The crystal's structure or ground state is in some doubt; see the notes after the results.", "values": {"is_altermagnet": false, "largest_spin_moment_within_a_sphere_μB": 0.72, "best_other_order_less_best_altermagnet_meV_per_magnetic_atom": -25}, "structure": {"cell": {"a": 8.412, "b": 10.643, "c": 6.002, "beta": 128.3}, "sites": [["Rb", "4e", 0, 0.377, 0.25], ["Cu", "4a", 0, 0, 0], ["Cu", "4c", 0.25, 0.25, 0], ["F", "8f", 0.121, 0.1792, 0.6341], ["F", "8f", 0.2277, 0.4117, 0.8497]], "relaxed_in": "r²SCAN+U (U = 3 eV on Cu)", "starting_structure": "a calculated one from the Alexandria database"}, "ground_state": {"method": "r²SCAN+U", "program": "dft", "energy_above_hull_meV_per_atom": 110, "magnetic_order": "antiferromagnetic", "kind_of_order_is_decided_in_this_method": false}, "notes_on_the_results": {"notes": ["In the calculated order, spins are opposed in half of the Cu2–Cu2 pairs at 3.32 Å. An element's sites are numbered as they come in the structure. The real crystal's pattern can be another.", "It isn't an altermagnet, since a translation takes one spin's atoms to the other's, which makes the two spins' bands the same at every k-point. Of the orders that were searched, the best altermagnet lies 25 meV per magnetic atom higher. That compares the best order of each sort on the structure and k-points of the search's rougher runs, and so leaves out what each gains by relaxing.", "The remaining notes are on the crystal's structure and ground state.", "The crystal's relaxation began in space group I4_1/a with 14 atoms in the primitive cell, and didn't keep that symmetry.", "The lowest calculated mixture of competing phases rests on the fitted energy of Cu, with which that metal's compounds are usually off by 0.1 eV for each of its atoms, and seldom by over 0.3. Alloys and other metal-rich compounds of Cu are left out in r²SCAN+U, and one of them might lower the mixture.", "The magnetic order is undecided, since a start with parallel spins from this structure ends lower.", "Against the structure on which the magnetic orders were first compared, the lowest one's relaxation strains the crystal by up to 9.5% and shifts atoms by up to 0.18 Å.", "Relaxed from the crystal's structure, a start with parallel spins ends as low or lower, so the magnetic order is in doubt."]}}